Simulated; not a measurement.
{"formula": "PbMnCl5", "space_group": "C2/c", "property": "orbital make-up of the electronic states", "method": {"name": "r²SCAN+U+rVV10 (U = 1.7 eV on Mn), with Löwdin's projections of the states", "program": "our DFT code", "known_error": "In our tests on eleven compounds of Cr to Ni, VASP's U, which acts on other orbitals than our DFT code's, gave the d states 1 to 9 points more of the valence edge, in one made the lowest empty state another band's, and moved the d states' centre up by up to 0.4 eV and the anion's p down by up to 0.6 in the five where those were compared, while another choice of orbitals often changes a share by 10 to 60% of itself."}, "notes": ["Our DFT code projects the states on free atoms' orbitals, made orthogonal by Löwdin's method, and our own script averages over energy, so counts and shares are approximate.", "A shell's centre is the mean energy of the middle 80% of its filled states, over all its element's atoms, and its marks are the means around their 10% and 90% points. Its count includes its share of the bonds, so a formally empty shell has one too.", "Energies are from the valence-band top, and states are counted down to −12 eV, or −17 for Pb 6s, Pb 6p and Cl 3p. A shell may have gaps between its marks, so its centre is a mean and needn't be a level. Weight in a distant band can pull a mark far out, and the centre too.", "The U lowers the filled states of the shell that it acts on and raises the empty ones, so these figures depend on its size.", "The shares of the highest filled and the lowest empty state are means over any states that are degenerate with them. Those within 0.3 eV can differ, since a flatter band nearby can outweigh that state.", "The rest of the states lies in shells that aren't named, such as most elements' outer s, or in no orbital, as between the atoms. Most metals' empty p shells aren't projected on, so their neighbours' counts and shares take in part of that weight.", "These states are calculated without spin–orbit coupling, which would split Pb 6p.", "The remaining notes are on the crystal's structure and ground state.", "In our tests on five chlorides and bromides, the gap in r²SCAN with a U was up to 1.5 eV too narrow.", "r²SCAN+U+rVV10 can choose the wrong magnetic order, or give one to a crystal that really has none."], "caution": "The crystal's structure or ground state is in some doubt; see the notes after the results.", "values": {"filled_shells": {"Pb 6s": {"electrons_per_atom": 2.0, "centre_eV": -6.06, "lower_mark_eV": -7.4, "upper_mark_eV": -0.6}, "Pb 6p": {"electrons_per_atom": 1.2, "centre_eV": null, "lower_mark_eV": null, "upper_mark_eV": -1.5}, "Mn 3d": {"electrons_per_atom": 5.1, "centre_eV": -3.62, "lower_mark_eV": -4.6, "upper_mark_eV": -1.3}, "Cl 3p": {"electrons_per_atom": 5.5, "centre_eV": -1.94, "lower_mark_eV": -3.9, "upper_mark_eV": -0.6}}, "shares_within_0.3_eV_of_the_valence_band_top_percent": {"Cl 3p": 81, "Pb 6s": 12, "Mn 3d": 6, "the rest": 1}, "shares_within_0.3_eV_of_the_conduction_band_bottom_percent": {"Cl 3p": 58, "Mn 3d": 39, "Pb 6p": 1, "the rest": 3}, "shares_of_the_highest_filled_state_percent": {"Cl 3p": 81, "Pb 6s": 19}, "shares_of_the_lowest_empty_state_percent": {"Cl 3p": 56, "Mn 3d": 40, "Pb 6p": 1, "the rest": 3}}, "structure": {"cell": {"a": 8.952, "b": 9.141, "c": 9.584, "beta": 109.55}, "sites": [["Pb", "4e", 0, 0.067, 0.25], ["Mn", "4c", 0.25, 0.25, 0], ["Cl", "4e", 0, 0.761, 0.25], ["Cl", "8f", 0.0879, 0.3326, 0.1203], ["Cl", "8f", 0.2072, 0.0087, 0.0536]], "relaxed_in": "r²SCAN+U+rVV10 (U = 1.7 eV on Mn)", "starting_structure": "a calculated one from the Alexandria database"}, "ground_state": {"method": "r²SCAN+U+rVV10", "program": "our DFT code", "energy_above_hull_meV_per_atom": 49, "magnetic_order": "antiferromagnetic"}, "notes_on_the_results": {"notes": ["Part of Pb 6p lies far down, among the s bands, which pull its lower mark down to −14.5 eV, and can pull its centre too, which comes out at −4.54 eV, so neither is given as a value.", "The remaining notes are on the crystal's structure and ground state.", "The electrons with a U may settle in several states, and this is the lowest that a search found in this cell."]}, "run_times": {"this_property": ["Our DFT code, r²SCAN+U+rVV10 single point with density of states (14 atoms, 48 k-points, 486-point k-mesh for the density of states, spin-polarised): 3.7 min on 16 vCPUs (Intel Xeon)."]}}